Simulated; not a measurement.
{"formula": "K3Mn2SnBr9", "space_group": "P-3m1", "property": "magnetic ordering temperature, exchange couplings and magnons", "method": {"name": "r²SCAN+U+rVV10 (U = 1.7 eV on Mn) fit to collinear orders' energies, with a classical Monte Carlo", "program": "The DFT code and UppASD 6.0.2", "known_error": "On oxides and fluorides with a U it was mostly too low, and came within a quarter of the measured ordering temperature for 7 of 9 in our first test but only 1 of 11 in a second, where it gave 0.1 to 2 times the measured one, and it was far too high for a ferromagnetic iodide."}, "notes": ["The couplings are from the energies of collinear orders, with the relaxed crystal held. 11 runs were made, in cells of up to 30 atoms. The k-meshes have 9 to 18 points.", "The Curie–Weiss temperature is much rougher than an ordering temperature, and can have the wrong sign where couplings compete.", "With the same couplings, quantum spins S would have mean-field and Curie–Weiss temperatures (S + 1)/S times as large as these classical ones.", "With a U the couplings and magnons may still be too strong. Classical spins order too low, which can hide that in the temperature.", "The values leave out spin–orbit coupling.", "The remaining notes are on the crystal's structure and ground state.", "In our tests on five chlorides and bromides, the gap in r²SCAN with a U was up to 1.5 eV too narrow.", "r²SCAN+U+rVV10 can choose the wrong magnetic order, or give one to a crystal that really has none."], "caution": "Some of these results are doubtful; see the notes after them.", "structure": {"cell": {"a": 7.64, "c": 9.656}, "sites": [["K", "1a", 0, 0, 0], ["K", "2d", "1/3", "2/3", 0.2915], ["Mn", "2d", "1/3", "2/3", 0.841], ["Sn", "1b", 0, 0, 0.5], ["Br", "3e", 0.5, 0, 0], ["Br", "6i", 0.1705, 0.8295, 0.6854]], "relaxed_in": "r²SCAN+U+rVV10 (U = 1.7 eV on Mn)", "starting_structure": "a calculated one from the Alexandria database"}, "values": {"neel_temperature_K": null}, "ground_state": {"method": "r²SCAN+U+rVV10", "program": "dft", "energy_above_hull_meV_per_atom": 79, "magnetic_order": "antiferromagnetic"}, "notes_on_the_results": {"notes": ["The fit is too poor for any of the figures below to be given as a value. Such a misfit comes from couplings of more than two spins, from orbitals that are filled differently in different orders, or from longer couplings than could be fitted.", "They are fitted to E = −Σ J e·e over pairs of unit vectors, so a positive J favours parallel spins. There are 4 couplings, out to 9.3 Å, which take in those of longer bonds. Of the couplings, 3 are too small to tell from none, and taken as none. The fit misses the energies by 2.2 meV per spin, where those energies span 15 meV per spin. The spins are Mn 5.0 μB, by the orders' net moments.", "The chief couplings in meV, each with the first atom's number of such neighbours and how their spins lie: Mn–Mn −4.25 (3 at 5.37 Å, opposed).", "All of one atom's couplings add up to: Mn +12.8 meV. In such a sum each counts as positive where it favours this order. In the model, parallel spins lie 13 meV per spin above this order, with the structure held.", "In the model this order is stable against every small turn, so no spiral, canting or other order lies lower.", "In a classical Monte Carlo (UppASD) it orders at 18 K, against 49 K in mean field. In one direction its order has next to no stiffness, since its layers or chains are hardly coupled or since couplings cancel, and a lone layer or chain of such spins never quite orders. So the Monte Carlo's figure is only an estimate: the temperature at which the order spreads across the finite sample that was simulated, or across one of its layers. Whether and where the real crystal orders would depend on its anisotropy and on quantum fluctuations, which are left out. The Curie–Weiss temperature is −49 K for these classical spins.", "Magnons, by UppASD's linear spin-wave theory without anisotropy: their band is 5.1 meV wide, and long waves travel at 2.4 km/s in the fastest direction. The long waves' speed in the slowest direction couldn't be settled.", "The remaining notes are on the crystal's structure and ground state.", "In rougher runs, whose k-points may differ, another magnetic order lies only 2.3 meV per Mn above the one that is given, and has a gap in r²SCAN+U+rVV10 that is about 0.4 eV narrower."]}, "run_times": {"this_property": ["r²SCAN+U+rVV10 single point, 2 runs (15 atoms, 18 k-points, spin-polarised): 17 to 27 s each on 4 vCPUs (Intel Xeon).", "r²SCAN+U+rVV10 single point, 9 runs (30 atoms, spin-polarised): from 10 s to 45 s (both of those: 12 k-points) on 16 vCPUs (Intel Xeon), summing to 3.0 min.", "UppASD, classical Heisenberg Monte Carlo temperature scan with the model's ground state and spin waves (2 spins and 3 couplings per cell, supercells of some thousands of spins): 23 s on 16 vCPUs (AMD EPYC).", "Together these used 57 vCPU-minutes."]}}